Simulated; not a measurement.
{"formula": "PrSmO2Cl2", "space_group": "P4mm", "property": "refractive index and optical absorption", "method": {"name": "r²SCAN by independent particles, moved to HSE06's gap, without excitons, local fields, phonons or spin–orbit coupling", "program": "our DFT code", "known_error": "We have no test with 4f electrons held in the core, and in our tests on 54 other crystals with direct gaps over 1.2 eV, it missed the refractive index measured below the gap by 3% on average."}, "notes": ["The 4f electrons of Pr and Sm are held in the core, so every transition from or to them is missing, and the real crystal can absorb light below these onsets.", "The onsets share the error of HSE06's gap. In our tests on 19 crystals other than halides to which it gave over 6 eV, HSE06 missed the measured gap, mostly an edge of absorption, by 0.65 eV on average, and was usually too narrow.", "The remaining notes are on the crystal's structure and ground state.", "Pr and Sm are calculated as trivalent, with their 4f electrons held in the core, so those moments and levels are left out. Their PAW files are pslibrary's, regenerated with an added f projector that was set by agreement with VASP.", "Pr's filled 4f level can really lie above the anions' bands, and narrow the gap greatly. Sm's empty 4f level may really lie below the conduction band, and narrow the gap.", "The gap in r²SCAN is usually too narrow, unless a real 4f level lies inside it."], "values": {"refractive_index_at_long_wavelengths": 1.99, "electronic_permittivity": 3.94, "refractive_index_at_589_nm": 2.02, "refractive_index_at_589_nm_by_polarisation": {"across c": 2.03, "along c": 1.99}, "birefringence_at_long_wavelengths": 0.039, "birefringence_at_589_nm": 0.041, "abbe_number": 43, "onset_of_direct_absorption_at_1_per_μm_eV": 6.69, "onset_above_band_gap_eV": 0.62, "onset_of_direct_absorption_at_10_per_μm_eV": 6.91, "direct_absorption_at_589_nm_per_μm": 0, "efficiency_of_an_ideal_solar_cell_0.5_μm_thick_by_direct_absorption_percent": 0.0}, "structure": {"cell": {"a": 4.038, "c": 6.799}, "sites": [["Pr", "1a", 0, 0, 0], ["Sm", "1b", 0.5, 0.5, 0.3468], ["O", "2c", 0.5, 0, 0.1809], ["Cl", "1a", 0, 0, 0.5463], ["Cl", "1b", 0.5, 0.5, 0.8029]], "relaxed_in": "r²SCAN", "starting_structure": "a calculated one from the Open Quantum Materials Database"}, "ground_state": {"method": "r²SCAN", "program": "our DFT code", "energy_above_hull_meV_per_atom": 4, "magnetic_order_without_4f_moments": "none"}, "notes_on_the_results": {"notes": ["Every transition is moved up by 0.87 eV, which makes the least direct gap 6.06 eV, as in HSE06. That is also its band gap.", "The transition across r²SCAN's least direct gap, at Γ, is forbidden or nearly so: its Kane energy 2|p|²/m is under 0.01 eV. The first transition at that point whose mean Kane energy is 1 eV or more lies 1.46 eV higher.", "Direct absorption that is under 1 per μm, but can still matter in a thick piece, begins at the least direct gap of 6.06 eV.", "Some polarisation reaches 1 per μm at 6.66 eV, and at 6.88 eV all of them do, a spread of 0.22 eV. By axis, it is first reached at 6.66 eV across c and 6.88 eV along c.", "Up to 13 eV, the mean ε₂, smoothed by 0.1 eV, has a peak of 9.3 at 9.0 eV."]}, "run_times": {"this_property": ["Our DFT code, HSE06 single point with band energies (6 atoms, 75 k-points, bands at 8 k-points): 43 s on 16 vCPUs (Intel Xeon).", "Our DFT code, r²SCAN single point with independent-particle optics (6 atoms, 150 k-points, 75-point k-mesh for the optics, 57 bands, k·p interpolation between the k-points): 39 s on 4 vCPUs (Intel Xeon).", "Our DFT code, r²SCAN single point with independent-particle optics (6 atoms, 150 k-points, 1 k-point for the optics, 24 empty bands): 14 s on 4 vCPUs (Intel Xeon).", "Together these used 15 vCPU-minutes."]}}